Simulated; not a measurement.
{"conductor": "PtSi (MnP type)", "space_group": "Pnma (62)", "shape": "a free-standing wire along [001]", "atoms_in_the_bare_cut's_repeat": "Pt3Si3", "nominal_diameter_nm_at_r²SCAN's_lattice": 0.44, "series": ["The wires of PtSi (MnP type) along [001]"], "about": "The ballistic conductance counts the channels that are open along the current, with the atoms at rest. It's the most that this perfect periodic structure could pass, with ideal contacts, and isn't a resistivity: a real line conducts far less once it's longer than a mean free path, and roughness can scatter its surface's states most.", "method": "Plane-wave PAW DFT in VASP, in r²SCAN, PBEsol, RPBE and PBEsol+SOC, at 450 eV, with the datasets Si and Pt, about 11 Å of vacuum and no dipole correction. The structure is r²SCAN's, and in PBEsol and RPBE it's scaled evenly to that method's own bulk volume, without being relaxed again. PBEsol+SOC adds spin–orbit coupling to PBEsol's converged potential, without further self-consistency. The self-consistent run, which gives the work function, has a Gaussian smearing of 0.06 eV, and k-points that span 60 Å or more. In its fixed potential we took the bands and their slopes at 44 k-points in r²SCAN, on a mesh that is 4 times as fine near the Fermi level. Our own script then continued each level linearly across its cell of that mesh, found the chemical potential at 300 K, and averaged the number of open channels over the electrons' energies. The bulk's values are calculated likewise, along the same direction. The nominal diameter and cross-section are those of a cylinder that holds the conductor's atoms at the bulk's mean volume for an atom. The excess energy is at 0 K, over as much of the bulk crystal as its atoms make. 1 fΩ m² is 10⁻¹⁵ Ω m², and one quantum is 77.5 µS.", "structure_found_by": "Of the round cuts of about this diameter through the crystal, we took the one that breaks the fewest bonds for its girth and keeps near the formula, by a count of bonds and not by DFT. It keeps r²SCAN's bulk lattice along its axis, in the shortest repeat. PBEsol relaxed all its atoms, both as cut and from a shaken start with no symmetry. The shaken one ended no lower, to within 4 meV, so r²SCAN then relaxed the other. Longer repeats and other packings weren't searched, so it needn't be the lowest form, and a real wire might reconstruct or break up. r²SCAN's relaxation has 0.1 eV of smearing, and k-points that span 80 Å or more. With those it also tried a start with parallel moments and one with mixed signs. No moment of 0.1 μB stayed that lowers the cell by 3 meV, so the final runs start with no spin. r²SCAN was also searched again with its final run's settings, from parallel and mixed moments, and the lowest settled state is taken if it's over 3 meV lower, in that method alone and with no further relaxation.", "tests": "Our sums gave free electrons' exact conductance within 1% in one, two and three dimensions, but they can miscount at a node or a small gap, usually upwards, unless the mesh there is very fine. Several metals' bulk conductances are within about 1% of those that a second code, our DFT code, gave by another method, and CoSi's and CuAl2's within 3%. A finer mesh moved most tested bulks' by at most about 1%. In six wires, of Cu, Ru, Mo, NiAl, CoSi and NbAs, a cutoff of 600 eV, 5 Å more vacuum or denser k-points in the self-consistent run moved r²SCAN's conductance by at most 1.3%, its excess energy by 0.2% and its work function by 0.09 eV (2%). Two other settings matter more. ", "lab_check": "The conductance hasn't been checked against measurements. The work functions missed our check, on 24 clean faces of ten elements, in films of 1.5 nm or more, against Derry, Kern and Worth's recommended values (as arXiv:1902.07811 quotes them). On average r²SCAN's were 0.28 eV (5.9%) off, PBEsol's 0.20 eV (4.2%) and RPBE's 0.41 eV (8.7%), mostly too low, where our mark was 5%. Their changes between faces were 38 to 43% off, against a mark of 35%, though about 89% had the right sign.", "doubts": ["Some of these results are doubtful; see the notes after them."], "results": {"r²SCAN": {"ballistic_conductance_along": {"[001]": {"in_quanta_of_2e2_over_h": 0.0001, "per_area_of_the_cross_section_per_fOhm_m2": 0.0, "the_bulk's_per_fOhm_m2": 0.391, "over_the_bulk's": 0.0001, "quanta_with_the_chemical_potential_shifted_by_eV": {"-0.2": 0.134, "-0.1": 0.003, "+0.1": 0.0015, "+0.2": 0.0678}, "conductivity_over_the_bulk's_if_all_states_had_one_lifetime": 0.0}}, "gap_eV": 0.55, "density_of_states_at_the_chemical_potential_per_eV_and_atom_of_the_conductor": 0.0002, "the_bulk's_density_of_states": 0.222, "work_function_eV": 4.52, "excess_energy_eV_per_atom": 1.399, "excess_energy_per_nominal_surface_J_m2": 1.63}, "PBEsol": {"lengths_scaled_by": 0.9954, "ballistic_conductance_along": {"[001]": {"in_quanta_of_2e2_over_h": 0.0004, "per_area_of_the_cross_section_per_fOhm_m2": 0.0002, "the_bulk's_per_fOhm_m2": 0.398, "over_the_bulk's": 0.0005, "quanta_with_the_chemical_potential_shifted_by_eV": {"-0.2": 0.427, "-0.1": 0.0115, "+0.1": 0.0066, "+0.2": 0.26}, "conductivity_over_the_bulk's_if_all_states_had_one_lifetime": 0.0001}}, "gap_eV": 0.48, "density_of_states_at_the_chemical_potential_per_eV_and_atom_of_the_conductor": 0.0008, "the_bulk's_density_of_states": 0.233, "work_function_eV": 4.52, "excess_energy_eV_per_atom": 1.533, "excess_energy_per_nominal_surface_J_m2": 1.81}, "RPBE": {"lengths_scaled_by": 1.0107, "ballistic_conductance_along": {"[001]": {"in_quanta_of_2e2_over_h": 0.0002, "per_area_of_the_cross_section_per_fOhm_m2": 0.0001, "the_bulk's_per_fOhm_m2": 0.384, "over_the_bulk's": 0.0002, "quanta_with_the_chemical_potential_shifted_by_eV": {"-0.2": 0.245, "-0.1": 0.006, "+0.1": 0.003, "+0.2": 0.126}, "conductivity_over_the_bulk's_if_all_states_had_one_lifetime": 0.0}}, "gap_eV": 0.51, "density_of_states_at_the_chemical_potential_per_eV_and_atom_of_the_conductor": 0.0006, "the_bulk's_density_of_states": 0.243, "work_function_eV": 4.41, "excess_energy_eV_per_atom": 1.074, "excess_energy_per_nominal_surface_J_m2": 1.23}, "PBEsol+SOC": {"lengths_scaled_by": 0.9954, "ballistic_conductance_along": {"[001]": {"in_quanta_of_2e2_over_h": 0.014, "per_area_of_the_cross_section_per_fOhm_m2": 0.0072, "the_bulk's_per_fOhm_m2": 0.39, "over_the_bulk's": 0.0185, "quanta_with_the_chemical_potential_shifted_by_eV": {"-0.2": 1.14, "-0.1": 0.266, "+0.1": 0.241, "+0.2": 0.94}, "conductivity_over_the_bulk's_if_all_states_had_one_lifetime": 0.0029}}, "gap_eV": 0.26, "density_of_states_at_the_chemical_potential_per_eV_and_atom_of_the_conductor": 0.0274, "the_bulk's_density_of_states": 0.242}}, "agreement_on_the_conductance_per_area": {"[001]": {"range_across_methods_as_percent_of_their_mean": 380, "it_is": "below the bulk's in every method"}}, "inside_the_wire": {"about": "In r²SCAN.", "a_bond_joins_atoms_of_the_ideal_cut_within_A": 2.9, "percent_of_the_bulk's_bonds_lost": 58, "mean_change_in_a_bond's_length_percent": -5.3, "widest_distance_across_between_nuclei_A": 3.8, "percent_of_atoms_that_lost_a_bond": 100}, "structure_in_r²SCAN": {"repeat_A": [[5.953, 0.0, 0.0]], "currents'_directions": {"[001]": [1.0, 0.0, 0.0]}, "atoms_A": [["Si", 2.656, 4.368, 6.127], ["Pt", 1.43, 3.77, 8.001], ["Pt", 4.909, 4.204, 6.567], ["Si", 0.551, 2.444, 6.248], ["Si", 3.629, 4.296, 8.422], ["Pt", 1.045, 4.018, 4.644]]}, "notes_on_the_results": {"doubts": ["An atom moved by 2.4 Å from the ideal cut, so this has partly rebuilt itself, and may no longer have the named faces or the crystal's packing.", "One of PBEsol's two first relaxations ran out of steps, and might have ended lower.", "In r²SCAN, PBEsol, RPBE and PBEsol+SOC it has a gap, so only thermal carriers conduct, and their number is very unsure, as these functionals usually underestimate gaps. The work function is then counted from within that gap."]}, "run_times": ["r²SCAN relaxation of a bulk crystal, in VASP, 2 runs (8 atoms): 146 to 396 s each on 16 vCPUs (AMD EPYC).", "r²SCAN bands of a bulk crystal, in VASP (8 atoms): 696 s on 32 vCPUs (AMD EPYC).", "PBEsol relaxation of a bulk crystal, in VASP, 2 runs (8 atoms): 35 to 185 s each on 16 vCPUs (Intel Xeon).", "PBEsol bands of a bulk crystal, in VASP (8 atoms): 383 s on 32 vCPUs (Intel Xeon).", "RPBE relaxation of a bulk crystal, in VASP, 2 runs (8 atoms): 37 to 181 s each on 16 vCPUs (AMD EPYC, Intel Xeon).", "RPBE bands of a bulk crystal, in VASP (8 atoms): 431 s on 32 vCPUs (AMD EPYC).", "PBEsol bands with spin–orbit coupling of a bulk crystal, in VASP (8 atoms): 1,578 s on 32 vCPUs (AMD EPYC).", "PBEsol relaxation of a wire, in VASP, which ended unfinished, 8 runs (6 atoms): 196 to 381 s each on 16 vCPUs (AMD EPYC, Intel Xeon).", "r²SCAN relaxation of a wire, in VASP (6 atoms): 162 s on 16 vCPUs (Intel Xeon).", "r²SCAN single point of a wire, in VASP, 4 runs (6 atoms): 160 to 304 s each on 16 vCPUs (AMD EPYC, Intel Xeon).", "r²SCAN bands of a wire, in VASP (6 atoms): 363 s on 16 vCPUs (AMD EPYC).", "r²SCAN single point of a bulk crystal, in VASP (8 atoms): 236 s on 16 vCPUs (AMD EPYC).", "PBEsol bands of a wire, in VASP (6 atoms): 196 s on 16 vCPUs (AMD EPYC).", "PBEsol single point of a bulk crystal, in VASP (8 atoms): 139 s on 16 vCPUs (AMD EPYC).", "RPBE bands of a wire, in VASP (6 atoms): 339 s on 16 vCPUs (AMD EPYC).", "RPBE single point of a bulk crystal, in VASP (8 atoms): 133 s on 16 vCPUs (AMD EPYC).", "PBEsol bands with spin–orbit coupling of a wire, in VASP (6 atoms): 529 s on 16 vCPUs (AMD EPYC)."]}